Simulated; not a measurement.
{"material": "amorphous Hf₈₀Lu₂₀ oxynitride with 50% N", "nominal_atomic_percent": {"Hf": 31.75, "Lu": 7.94, "N": 30.16, "O": 30.16}, "how_its_cells_were_made": "The learned potential PET-MAD-S 1.6 cooled 6 melts of about 99 atoms (starting temperature 4200 to 4500 K) at 99 to 830 K/ps, with its pressure corrected to DFT's, to 45% of their starting temperature, and then to 300 K in a few ps. VASP, in r²SCAN+rVV10 without spin, then relaxed each glass's atoms and volume at 0 K. Springs kept the hot anions from pairing. So fast a quench leaves more disorder than a real glass has, and the composition may really crystallise or unmix.", "cell": "Number 3 of 6. One cell's values scatter about the glass's.", "atoms_in_the_cell": {"Hf": 32, "Lu": 8, "N": 30, "O": 31}, "structure": {"method": "A learned potential's quench, last relaxed in r²SCAN+rVV10 by our DFT code.", "cubic_cell_side_angstrom": 10.857, "positions_angstrom": {"Hf": [[2.53, 7.4, 10.43], [10.32, 7.24, 0.26], [3.03, 2.21, 1.15], [3.96, 7.04, 2.43], [1.75, 9.22, 4.89], [8.27, 2.14, 8.82], [4.25, 4.44, 5.09], [5.44, 1.8, 7.03], [1.52, 3.49, 3.75], [8.99, 5.01, 2.98], [10.12, 4.91, 8.89], [5.2, 9.67, 5.69], [8.18, 7.79, 8.24], [6.58, 10.19, 8.61], [7.17, 6.54, 0.16], [1.09, 6.4, 3.31], [3.46, 10.7, 9.09], [1.47, 9.89, 1.21], [6.79, 4.7, 7.4], [10.51, 0.49, 4.13], [2.09, 1.71, 6.71], [9.49, 8.46, 3.07], [8.87, 10.55, 6.72], [5.16, 9.05, 0.31], [4.94, 7.08, 8.31], [7.53, 2.51, 4.48], [1.07, 4.53, 0.66], [6.14, 1.27, 0.68], [4.4, 1.35, 3.83], [9.7, 1.94, 1.27], [5.51, 4.03, 2.13], [6.5, 6.93, 4.83]], "Lu": [[4.24, 3.92, 9.32], [9.62, 6.55, 5.71], [2.2, 5.99, 6.92], [8.69, 10.15, 0.27], [7.18, 10.45, 3.33], [0.56, 9.21, 8.06], [0.79, 1.67, 9.49], [10.2, 3.35, 6.11]], "N": [[3.62, 3.19, 3.1], [7.47, 6.53, 6.71], [6.48, 8.21, 9.46], [6.58, 10.22, 1.31], [8.6, 8.02, 1.1], [5.29, 5.65, 3.72], [0.88, 8.61, 10.25], [6.24, 2.24, 2.82], [2.42, 5.21, 4.86], [4.84, 3.09, 0.47], [8.97, 6.43, 9.61], [8.68, 9.82, 8.86], [1.12, 10.29, 3.23], [3.22, 8.7, 1.18], [1.73, 0.21, 8.03], [5.42, 7.1, 0.98], [6.09, 0.67, 4.97], [4.63, 5.19, 6.96], [0.88, 2.07, 4.99], [5.29, 0.19, 10.01], [8.71, 3.9, 7.84], [0.98, 2.76, 1.85], [3.78, 8.64, 9.29], [2.49, 5.87, 1.59], [9.21, 0.23, 2.41], [7.3, 0.95, 7.51], [10.47, 5.66, 1.68], [8.35, 6.89, 3.86], [10.78, 4.86, 4.19], [8.04, 1.62, 10.85]], "O": [[9.9, 1.27, 8.03], [6.12, 5.55, 9.27], [0.36, 8.17, 1.94], [1.06, 3.08, 7.66], [9.71, 8.33, 7.0], [2.4, 0.57, 10.78], [4.79, 10.65, 7.43], [6.16, 3.01, 8.55], [9.02, 1.5, 5.39], [8.39, 4.31, 4.99], [3.29, 6.0, 9.03], [5.96, 8.7, 4.02], [10.69, 0.41, 0.21], [10.33, 3.38, 10.32], [3.97, 0.64, 2.03], [8.92, 2.95, 2.86], [0.19, 10.34, 5.88], [4.91, 7.82, 6.4], [6.22, 3.33, 5.84], [3.43, 10.46, 4.98], [0.07, 5.49, 7.12], [3.7, 2.05, 8.2], [7.34, 4.97, 1.51], [0.83, 5.89, 9.99], [0.08, 7.77, 4.46], [2.67, 7.76, 3.85], [3.81, 2.32, 5.64], [1.79, 8.06, 6.74], [7.09, 9.32, 6.72], [8.89, 9.76, 4.58], [2.31, 3.32, 10.34]]}}, "density": {"method": "The volume that VASP's r²SCAN+rVV10 gave after the learned potential's quench.", "known_error": "It was 4% from the measured density (root mean square) in 45 oxide glasses and dense films.", "g_per_cm3": 10.4}, "thermal_conductivity": {"method": "Calculated by the harmonic theory of Allen and Feldman, in r²SCAN+rVV10 without spin, by our plane-wave PAW DFT code. That relaxed the cell's atoms again at its volume, to 0.003 eV/Å, and found its force constants by perturbation theory, at 500 eV and Γ. They were interpolated to 4×4×4 wavevectors, with the long-ranged forces of the Born charges. A mode's diffusivity sums its couplings to the others by the heat flux, and we gave that sum's delta function a Gaussian's standard deviation of 1.1 meV, which is four spacings of the lower half of the modes. The modes have Bose–Einstein statistics, and the structure is frozen at every temperature. Anharmonicity, the long free paths of sound waves, any electrons' heat and a film's interfaces are left out.", "known_error": "It usually reads low, and it failed its check on films. For about 55 bulk oxide glasses at room temperature, it gave a median 0.8 of the measured value, and 0.65 to 1.1 for eight in ten. About a quarter of those were measured as diffusivities, which we multiplied by our own heat capacities. For 19 oxide and nitride films the median was 0.8 too, but that range was 0.5 to 1.6, and it predicted the changes between one laboratory's films no better than assuming none. In–Zn and In–Ga–Zn oxides read 0.45 to 0.75, and no oxide of Hf or Zr could be checked. Other temperatures are nearly unchecked, and the cold values can be much lower still, as Si₃N₄'s was at 100 K.", "at_300_k_w_per_m_k": 0.826, "along_x_y_and_z_at_300_k_w_per_m_k": [0.833, 0.819, 0.826], "by_temperature_w_per_m_k": {"100 K": 0.419, "150 K": 0.567, "200 K": 0.681, "250 K": 0.766, "300 K": 0.826, "400 K": 0.902, "500 K": 0.944, "600 K": 0.969}}, "dielectric_response": {"method": "Perturbation theory in r²SCAN+rVV10 by our DFT code, on a shifted 2×2×2 mesh, with the ions' part from the harmonic modes at Γ. One soft mode can dominate that part in a cell.", "known_error": "These weren't themselves checked against measurements. In 356 oxide cells both constants were a median 2% above those of a method in VASP, whose static constant erred by about 25% against measured oxides. That one was 1.6 to 1.8 times too high for five of nine films with much La or Zr, and only 0.4 to 0.6 of the four highest measured constants, those of Nb₂O₅, SrTa₂O₆, LaLuO₃ and a bismuth borate.", "electronic_dielectric_constant": 6.1, "static_dielectric_constant": 25.1, "mean_born_charges_e": {"Hf": 4.81, "Lu": 3.86, "N": -3.32, "O": -2.74}}, "notes_on_the_results": {"remarks": ["3 of the 6 melts showed Bragg peaks at first, and ended amorphous only when cooled again, faster."]}, "run_times": ["r²SCAN+rVV10 relaxation, perturbation theory with a field and Allen–Feldman sums in our DFT code (101 atoms): 1,013 s on 16 vCPUs (AMD EPYC)."]}